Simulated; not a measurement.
{"formula": "ScZrGa6", "space_group": "P4/mmm", "property": "relaxed structure and formation energy", "method": {"name": "r²SCAN", "program": "dft", "known_error": "On alloys and other crystals with few anions or none in our tests, it missed measured formation enthalpies by 0.05 eV per atom and volumes by 1.5% on average. Its competing phases and elements may have used any of our builds. Put on one zero, their energies agreed within 0.13 meV per atom in nine of ten, but about one magnetic run in fifty ended in another state."}, "notes": ["A learned potential took the relaxation's first steps, and DFT finished it. No distortion of lower symmetry was looked for, except any that an order of spins or orbitals brings, so the crystal may be unstable against one.", "The hull is built from a list of measured and predicted phases of these elements, in the same method. Most of those were relaxed by a learned potential and then loosely by DFT, which in a few left the potential's cell as it was.", "In our tests the cohesive energies of 22 transition metals missed by 0.4 eV per atom on average, and a compound carries its elements' errors in proportion.", "The states at the Fermi level are averaged over about 0.1 eV.", "A label such as Ga1 counts that element's sites, in the structure's order.", "The formation energy is relative to hcp Sc (ferromagnetic in r²SCAN, unlike the real metal; the moments lower that metal by about 40 meV per Sc atom), ω-Zr (lower in r²SCAN than its usual form) and α-Ga.", "Our list of phases has no other structure of this formula, so none was compared."], "values": {"formation_energy_eV_per_atom": -0.506, "energy_above_hull_meV_per_atom": 11, "cohesive_energy_eV_per_atom": 3.85, "band_gap_eV": 0.0, "states_at_fermi_level_per_eV_per_atom": 0.29, "unenhanced_sommerfeld_coefficient_mJ_per_K2_per_mol_of_atoms": 0.67, "density_g_per_cm3": 6.78, "volume_Å3_per_atom": 16.97, "magnetic_order": "none", "dimensions_of_bonding": 3, "is_polar": false, "nearest_neighbours_Å": {"Ga–Ga": 2.86, "Sc–Ga": 2.87, "Zr–Ga": 2.89}, "neighbours": {"Sc": "12 Ga (8 at 2.87 and 4 at 2.89 Å) [cuboctahedron]", "Zr": "12 Ga (4 at 2.89 and 8 at 2.90 Å) [cuboctahedron]", "Ga1": "8 Ga at 2.88 Å, 2 Sc at 2.89 Å and 2 Zr at 2.89 Å [cuboctahedron]", "Ga2": "8 Ga (2 at 2.86, 4 at 2.88 and 2 at 2.92 Å), 2 Sc at 2.87 Å and 2 Zr at 2.90 Å [cuboctahedron]"}, "lowest_mixture_of_other_formulas": [{"formula": "ZrGa3", "space_group": "I4/mmm", "share_of_atoms": 0.5, "formation_energy_eV_per_atom": -0.521, "structure_is_from": "the Materials Project"}, {"formula": "ScGa3", "space_group": "Pm-3m", "share_of_atoms": 0.5, "formation_energy_eV_per_atom": -0.513, "structure_is_from": "the Materials Project"}], "energy_above_that_mixture_meV_per_atom": 11}, "structure": {"cell": {"a": 5.778, "c": 4.067}, "sites": [["Sc", "1a", 0, 0, 0], ["Zr", "1c", 0.5, 0.5, 0], ["Ga", "2f", 0, 0.5, 0], ["Ga", "4k", 0.2476, 0.2476, 0.5]], "relaxed_in": "r²SCAN", "before_relaxation": {"source": "a calculated one from the Alexandria database", "space_group": "P4/mmm", "cell": {"a": 5.832, "c": 4.109}, "sites": [["Sc", "1a", 0, 0, 0], ["Zr", "1c", 0.5, 0.5, 0], ["Ga", "2f", 0, 0.5, 0], ["Ga", "4k", 0.2473, 0.2473, 0.5]]}}, "notes_on_the_results": {"notes": ["The relaxed crystal is itself among the listed phases, one from Alexandria.", "No moments survive from a start with parallel spins."]}, "run_times": {"relaxation_and_ground_state": ["The learned potential PET-MAD, first guess at the structure, which DFT may not use (8 atoms): 13 s on 4 vCPUs (AMD EPYC).", "r²SCAN single point, 4 runs (8 atoms): from 7 s (72 k-points, spin-polarised) to 15 s (648 k-points) on 4 vCPUs (AMD EPYC), summing to 41 s.", "r²SCAN relaxation (8 atoms, 300 k-points, 4 steps): 14 s on 4 vCPUs (AMD EPYC).", "r²SCAN relaxation (8 atoms, 648 k-points, 4 steps): 9 s on 16 vCPUs (AMD EPYC).", "r²SCAN single point with band energies (8 atoms, 320 k-points, bands at 163 k-points): 14 s on 4 vCPUs (AMD EPYC).", "Together these used 7.9 vCPU-minutes."]}}